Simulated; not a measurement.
{"formula": "Nb2MnSi2", "space_group": "C2/m", "property": "electric field gradients and quadrupole couplings", "method": {"name": "r²SCAN", "program": "dft", "known_error": "In our tests on 74 crystals, none a known magnet or with a U, 83 quadrupole couplings lay typically 10% from the measured ones, but small ones can be far off, and in four salts with nearly degenerate d orbitals Fe's Mössbauer splittings were mostly 1.6 to 3 times too large."}, "notes": ["The gradients are for atoms at rest. Vzz is the tensor's principal value of largest size. A coupling is the size of eQVzz/h, for the isotope's tabulated quadrupole moment Q (Stone, IAEA, INDC(NDS)-0833, 2021). A site's number counts its element's sites in the structure's order.", "The gradients are those of the magnetic state, whose order, uneven filling of the orbitals or slight distortion can give a site a gradient or an asymmetry that the structure's symmetry forbids. Where it makes a site's atoms differ, the largest is given. An NQR line leaves out the hyperfine field of that order, which would split it.", "The remaining notes are on the crystal's structure and ground state.", "r²SCAN can give a metal moments that are too large, or that the real one lacks, and can choose the wrong order."], "caution": "Some of these results are doubtful; see the notes after them.", "values": {"sites": {"Nb1": {"Vzz_1e21_V_per_m2": -2.89, "asymmetry": 0.22, "Vzz_axis": "along a", "isotope": "93Nb", "quadrupole_coupling_size_MHz": 22.3, "highest_NQR_line_MHz": 3.71}, "Nb2": {"Vzz_1e21_V_per_m2": 4.86, "asymmetry": 0.52, "Vzz_axis": "towards a neighbouring Si", "isotope": "93Nb", "quadrupole_coupling_size_MHz": 37.6, "highest_NQR_line_MHz": 6.12}, "Mn": {"Vzz_1e21_V_per_m2": -1.66, "asymmetry": 0.87, "isotope": "55Mn", "quadrupole_coupling_size_MHz": 13.3, "highest_NQR_line_MHz": 3.59}, "Si1": {"Vzz_1e21_V_per_m2": 1.71, "asymmetry": 0.34}, "Si2": {"Vzz_1e21_V_per_m2": 2.49, "asymmetry": 0.31}}}, "structure": {"cell": {"a": 10.101, "b": 3.593, "c": 9.245, "beta": 118.72}, "sites": [["Nb", "4i", 0.0179, 0, 0.1837], ["Nb", "4i", 0.1892, 0, 0.6087], ["Mn", "4i", 0.2881, 0, 0.1339], ["Si", "4i", 0.3687, 0, 0.9354], ["Si", "4i", 0.4752, 0, 0.613]], "relaxed_in": "r²SCAN", "starting_structure": "a calculated one from the Alexandria database"}, "ground_state": {"method": "r²SCAN", "program": "dft", "energy_above_hull_meV_per_atom": 73, "magnetic_order": "antiferromagnetic"}, "notes_on_the_results": {"notes": ["By Löwdin's projections, Nb1's d orbitals hold 4.49 electrons, and dxy + dx²−y² − (dxz + dyz)/2 − dz² is +0.02, with z along the axis of Vzz; Nb2's d orbitals hold 4.40 electrons, and dxy + dx²−y² − (dxz + dyz)/2 − dz² is +0.16, with z along the axis of Vzz. These counts move charge from anions to cations, so they compare only between sites with like neighbours, and to about 0.03 electron. A positive imbalance makes Vzz more positive, but uneven p orbitals, which aren't counted, often outweigh it.", "At Mn, Si1 and Si2, a coarser mesh of k-points may change the gradient by up to a quarter, or by 0.04 × 10²¹ V/m² where it is small.", "Where the asymmetry is near 1, Vzz's sign and axis say little."]}, "run_times": {"this_property": ["r²SCAN single point with electric field gradients, 2 runs (20 atoms, spin-polarised): 1.9 min (720 k-points) and 1.9 min (320 k-points) on 16 vCPUs.", "r²SCAN single point (20 atoms, 320 k-points, spin-polarised): 2.6 min on 16 vCPUs (Intel Xeon).", "Together these used 1.7 vCPU-hours."]}}